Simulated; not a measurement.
{"formula": "Y5Al2Bi", "space_group": "I4/mcm", "property": "optical response and colour of a metal", "method": {"name": "r²SCAN", "program": "dft", "known_error": "In our tests on 21 metals, its reflectance near 633 nm missed the measured one by 4 percentage points in the median, but by 19 to 28 in copper, TiN and AuAl₂, and in an earlier test by 38 in VN."}, "notes": ["The spectrum is that of independent particles, without local fields or spin–orbit coupling. The free electrons' damping isn't calculated, but taken as 0.1 eV. The transitions between bands are smeared by 0.1 eV, and their lifetimes, which would smooth peaks and dips, are left out.", "A reflectance is a flat surface's at normal incidence, and the colour is that of its mirror reflection in daylight. They and ε are means over polarisations. The film is free-standing and has that mean ε, and the sunlight is AM1.5G. The sphere is far smaller than the wavelength, and a value for a range is a mean over photon energy. The dip is the lowest clear local minimum from 390 to 750 nm, and its place is only rough.", "The lowest plasmon is taken as the first energy at which ε₁ rises through zero with an ε₂ under 2, or under 5 if that zero is sharp. The strongest peak of energy loss can lie far higher. Over 8 eV ε₁ often grazes zero, so the plasmon can be many eV wide, and another zero could have counted. Its energy hasn't been tested against measurement."], "values": {"unscreened_plasma_energy_of_free_electrons_eV": 1.95, "polarisation_of_plasmon_and_onset": "none, as they are those of the mean ε", "lowest_plasmon_eV": 13.21, "interband_onset_eV": null, "reflectance_percent": {"450 nm": 36, "550 nm": 45, "633 nm": 50, "650 nm": 51}, "permittivity_at_633_nm": {"ε1": -1.8, "ε2": 14}, "dip_in_reflectance": {"wavelength_nm": 460, "reflectance_percent": 36}, "interband_ε2": {"0.5 eV": 44, "0.75 eV": 27, "1 eV": 31, "1.25 eV": 30, "1.5 eV": 25, "2 eV": 13, "3 eV": 12, "5 eV": 7.3}, "plasmonic_quality_−ε1/ε2_at_633_nm": 0.14, "colour_CIELAB": {"L*": 73, "a*": 1, "b*": 10, "C*": 10}, "sunlight_absorbed_by_an_opaque_piece_percent": 48, "daylight_through_a_10_nm_film_percent": 37, "width_of_hyperbolic_range_eV": 0.0, "absorption_of_a_small_sphere_in_water_um2_per_um3": {"400 to 700 nm": 20, "700 to 1350 nm": 5.7}, "mean_interband_ε2_from_800_to_2500_nm": 29}, "structure": {"cell": {"a": 8.25, "c": 13.004}, "sites": [["Y", "4c", 0, 0, 0], ["Y", "16l", 0.1566, 0.6566, 0.1441], ["Al", "8h", 0.3601, 0.8601, 0], ["Bi", "4a", 0, 0, 0.25]], "relaxed_in": "r²SCAN", "starting_structure": "a calculated one from the Alexandria database"}, "ground_state": {"method": "r²SCAN", "program": "dft", "energy_above_hull_meV_per_atom": 4, "magnetic_order": "none"}, "notes_on_the_results": {"notes": ["The free electrons' plasma energy is 1.95 eV (1.9 across c and 2.0 along c). The mean ε₁ first rises through zero at 0.62 eV, but with an ε₂ of 29 that is too damped to count as a plasmon. The lowest zero that is sharp, or has little loss, is the plasmon at 13.21 eV.", "Up to 8 eV, the mean ε₂ of the transitions between bands has a local peak of 12 at 3.1 eV. It is already over 1 at 0.3 eV, the lowest energy that is looked at, so no onset is given. A clear window, in which it stays under 1 just above the plasmon, is looked for only where the plasmon lies under 5 eV.", "Between 0.5 and 5 eV, a small sphere of it in water absorbs with its most prominent peak at 2.56 eV, where its cross-section for each volume is 25 μm² per μm³ and ε is −2.3 + 8.6i for the polarisation that absorbs most. By 5 eV that cross-section has risen further, to 66. The sphere's plasmon needs ε₁ near −3.5 and a small ε₂.", "From 2.22 eV to 2.69 eV, ε₁ is negative for one polarisation and positive for another, and that is the widest of several such stretches. But to count as hyperbolic it has to be larger in size than ε₂ in both, and no such range is 0.05 eV wide. Within that stretch it comes nearest at 2.55 eV, where ε is 2.4 + 8.7i across c and −2.4 + 8.8i along c."]}, "run_times": {"this_property": ["r²SCAN single point with independent-particle optics (16 atoms, 128 k-points, 249 bands, k·p interpolation between the k-points): 2.5 min on 4 vCPUs (AMD EPYC)."]}}